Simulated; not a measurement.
{"formula": "C9H20O4S2", "space_group": "P-1", "property": "orbital make-up of the electronic states", "method": {"name": "r²SCAN+rVV10, with Löwdin's projections of the states", "program": "our DFT code", "known_error": "In our tests on 61 crystals, our DFT code and VASP agreed within 0.05 eV on a centre and 1 point on a share nine times in ten, but another choice of orbitals often changes a share by 10 to 60% of itself, and typically moves a centre by 0.1 eV, or by 0.3 for an early metal's d and 0.7 for a metal's p."}, "notes": ["Our DFT code projects the states on free atoms' orbitals, made orthogonal by Löwdin's method, and our own script averages over energy, so counts and shares are approximate.", "A shell's centre is the mean energy of the middle 80% of its filled states, over all its element's atoms, and its marks are the means around their 10% and 90% points. Its count includes its share of the bonds, so a formally empty shell has one too.", "What a shell has below the lowest energy that is counted, as in the 2s bands of N, O and F, is left out, so its count can be short.", "Energies are from the valence-band top, and states are counted down to −12 eV. A shell may have gaps between its marks, so its centre is a mean and needn't be a level. Weight in a distant band can pull a mark far out, and the centre too.", "The shares of the highest filled and the lowest empty state are means over any states that are degenerate with them. Those within 0.3 eV can differ, since a flatter band nearby can outweigh that state.", "The remaining notes are on the crystal's structure and ground state.", "In a crystal of molecules, the gap in r²SCAN+rVV10 was typically 35 to 45% narrower than by G₀W₀ in our tests."], "caution": "Some of these results are doubtful; see the notes after them.", "structure": {"cell": {"a": 5.413, "b": 7.914, "c": 13.654, "alpha": 97.12, "beta": 95.99, "gamma": 90.72}, "sites": [["C", "2i", 0.0274, 0.2505, -0.0003], ["C", "2i", 0.0418, 0.2759, 0.1127], ["C", "2i", 0.176, 0.1567, 0.6037], ["C", "2i", 0.2399, 0.7611, 0.0488], ["C", "2i", 0.2514, 0.7864, 0.1618], ["C", "2i", 0.2707, 0.651, 0.5654], ["C", "2i", 0.3122, 0.2852, 0.1574], ["C", "2i", 0.3355, 0.6769, 0.677], ["C", "2i", 0.4399, 0.171, 0.6555], ["H", "2i", 0.0506, 0.6068, 0.8622], ["H", "2i", 0.0556, 0.8295, 0.8616], ["H", "2i", 0.1237, 0.1348, 0.9745], ["H", "2i", 0.0694, 0.6528, 0.5501], ["H", "2i", 0.1265, 0.355, 0.9738], ["H", "2i", 0.0732, 0.2719, 0.623], ["H", "2i", 0.0747, 0.0476, 0.6231], ["H", "2i", 0.1642, 0.6802, 0.1908], ["H", "2i", 0.1653, 0.9043, 0.1901], ["H", "2i", 0.1839, 0.14, 0.5235], ["H", "2i", 0.2634, 0.5726, 0.7121], ["H", "2i", 0.268, 0.7973, 0.7111], ["H", "2i", 0.3367, 0.6449, 0.0246], ["H", "2i", 0.3391, 0.8669, 0.0239], ["H", "2i", 0.3326, 0.5289, 0.5318], ["H", "2i", 0.3509, 0.7523, 0.5301], ["H", "2i", 0.41, 0.168, 0.1371], ["H", "2i", 0.4149, 0.3929, 0.1366], ["H", "2i", 0.4564, 0.7184, 0.3608], ["H", "2i", 0.4546, 0.9441, 0.3605], ["O", "2i", 0.2308, 0.1667, 0.3237], ["O", "2i", 0.2342, 0.4787, 0.3221], ["O", "2i", 0.3181, 0.0496, 0.8155], ["O", "2i", 0.3195, 0.3625, 0.8142], ["S", "2i", 0.3383, 0.3154, 0.2894], ["S", "2i", 0.433, 0.2003, 0.7863]], "relaxed_in": "r²SCAN+rVV10", "starting_structure": "a measured one from the Crystallography Open Database"}, "values": {"filled_shells": {"C 2p": {"electrons_per_atom": 3.2, "centre_eV": -3.72, "lower_mark_eV": -7.3, "upper_mark_eV": -1.3}, "H 1s": {"electrons_per_atom": 0.7, "centre_eV": -4.19, "lower_mark_eV": -9.1, "upper_mark_eV": -1.5}, "O 2p": {"electrons_per_atom": 4.8, "centre_eV": -2.2, "lower_mark_eV": -5.8, "upper_mark_eV": -0.5}, "S 3p": {"electrons_per_atom": 1.7, "centre_eV": -5.66, "lower_mark_eV": -9.1, "upper_mark_eV": -2.8}}, "shares_within_0.3_eV_of_the_valence_band_top_percent": {"O 2p": 49, "C 2p": 39, "H 1s": 4, "S 3p": 2, "the rest": 5}, "shares_within_0.3_eV_of_the_conduction_band_bottom_percent": {"H 1s": 35, "C 2p": 13, "S 3p": 7, "O 2p": 4, "the rest": 41}, "shares_of_the_highest_filled_state_percent": {"O 2p": 49, "C 2p": 39, "H 1s": 4, "S 3p": 2, "the rest": 5}, "shares_of_the_lowest_empty_state_percent": {"H 1s": 35, "C 2p": 15, "S 3p": 6, "O 2p": 3, "the rest": 41}}, "ground_state": {"method": "r²SCAN+rVV10", "program": "our DFT code", "energy_above_hull_meV_per_atom": 111, "magnetic_order": "none"}, "notes_on_the_results": {"notes": ["The rest of the states lies in shells that aren't named, such as most elements' outer s, or in no orbital, as between the atoms. At the conduction-band bottom it is so large that the named shells are a poor description.", "The remaining notes are on the crystal's structure and ground state.", "Its volume ends 7% smaller than in the measured structure from which it began. The calculation leaves out thermal and zero-point expansion."]}, "run_times": {"this_property": ["Our DFT code, r²SCAN+rVV10 single point with density of states (70 atoms, 60 k-points, 385-point k-mesh for the density of states): 2.2 min on 16 vCPUs (AMD EPYC)."]}}